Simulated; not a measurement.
{"formula": "Ba8RhAu2Ga", "space_group": "Cmmm", "property": "plasma frequency and Fermi velocity", "method": {"name": "r²SCAN", "program": "The DFT code and BoltzTraP2 26.3.1", "known_error": "In our tests on 28 metals, its plasma frequencies missed the measured ones by 13% in the median and were mostly too high, most of all in the magnets Fe and FeSn, at 1.7 and 2.6 times the measured."}, "notes": ["BoltzTraP2 interpolated the bands from 770 irreducible k-points. The sums over the Fermi surface are at 300 K, without spin–orbit coupling. The plasma frequency is Drude's, unscreened. All electrons are taken to have one mean free path λ, which isn't calculated. Correlations that make electrons heavier are left out."], "values": {"plasma_frequency_eV": 1.78, "rms_fermi_velocity_1e5_m_per_s": 2.7, "resistivity_times_mean_free_path_1e-16_ohm_m2": 44.1, "lowest_plasma_frequency_eV": 1.57, "highest_plasma_frequency_eV": 1.97, "resistivity_times_mean_free_path_along_best_axis_1e-16_ohm_m2": 38.5, "resistivity_times_mean_free_path_along_worst_axis_1e-16_ohm_m2": 51.9}, "structure": {"cell": {"a": 10.741, "b": 10.954, "c": 9.796}, "sites": [["Ba", "4i", 0, 0.2873, 0], ["Ba", "4j", 0, 0.302, 0.5], ["Ba", "8o", 0.1924, 0, 0.2276], ["Rh", "2a", 0, 0, 0], ["Au", "4l", 0, 0.5, 0.2465], ["Ga", "2d", 0, 0, 0.5]], "relaxed_in": "r²SCAN", "starting_structure": "a calculated one from the Alexandria database"}, "ground_state": {"method": "r²SCAN", "program": "dft", "energy_above_hull_meV_per_atom": 60, "magnetic_order": "none"}, "notes_on_the_results": {"notes": ["The plasma frequency is 1.97 eV along b, 1.78 along c and 1.57 along a, with a root mean square of 1.78. On their own k-mesh, these sums have 0.80 states per eV and atom at the Fermi level.", "The resistivity times λ is 38.5 × 10⁻¹⁶ Ω m² along b, 44.0 along c and 51.9 along a, with a harmonic mean of 44.1.", "The remaining notes are on the crystal's structure and ground state.", "The crystal's relaxation began in space group P2/m with 12 atoms in the primitive cell, and ended within 0.03 Å of the higher symmetry of space group Cmmm."]}, "run_times": {"this_property": ["r²SCAN single point with band energies, 7 runs (12 atoms, 90 k-points): from 19 s (bands at 48 k-points) to 53 s (bands at 770 k-points) on 16 vCPUs (AMD EPYC), summing to 4.4 min.", "BoltzTraP2, band interpolation and Boltzmann transport, 4 runs (12 atoms): from 2 s (6 bands, 48 irreducible k-points) to 5 s (7 bands, 770 irreducible k-points) on 4 vCPUs (AMD EPYC), summing to 13 s.", "Together these used 72 vCPU-minutes."]}}